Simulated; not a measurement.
{"formula": "Sr2Pd4Bi3As", "space_group": "P-4m2", "property": "optical response and colour of a metal", "method": {"name": "r²SCAN", "program": "our DFT code", "known_error": "In our tests on 21 metals, its reflectance near 633 nm missed the measured one by 4 percentage points in the median, but by 19 to 28 in copper, TiN and AuAl₂, and in an earlier test by 38 in VN."}, "notes": ["The spectrum is that of independent particles, without local fields or spin–orbit coupling. The free electrons' damping isn't calculated, but taken as 0.1 eV. The transitions between bands are smeared by 0.1 eV, and their lifetimes, which would smooth peaks and dips, are left out.", "A reflectance is a flat surface's at normal incidence, and the colour is that of its mirror reflection in daylight. They and ε are means over polarisations. The film is free-standing and has that mean ε, and the sunlight is AM1.5G. The sphere is far smaller than the wavelength, and a value for a range is a mean over photon energy. The dip is the lowest clear local minimum from 390 to 750 nm, and its place is only rough.", "The lowest plasmon is taken as the first energy at which ε₁ rises through zero with an ε₂ under 2, or under 5 if that zero is sharp. The strongest peak of energy loss can lie far higher. Over 8 eV ε₁ often grazes zero, so the plasmon can be many eV wide, and another zero could have counted. Its energy hasn't been tested against measurement."], "values": {"unscreened_plasma_energy_of_free_electrons_eV": 3.85, "least_unscreened_plasma_energy_over_polarisations_eV": 1.77, "polarisation_of_plasmon_and_onset": "across c", "lowest_plasmon_eV": 10.99, "interband_onset_eV": null, "reflectance_percent": {"450 nm": 31, "550 nm": 46, "633 nm": 60, "650 nm": 62}, "permittivity_at_633_nm": {"ε1": -6.1, "ε2": 8.2}, "dip_in_reflectance": {"wavelength_nm": 460, "reflectance_percent": 31}, "interband_ε2": {"0.5 eV": 81, "0.75 eV": 51, "1 eV": 37, "1.25 eV": 21, "1.5 eV": 15, "2 eV": 7.7, "3 eV": 7.3, "5 eV": 7.3}, "plasmonic_quality_−ε1/ε2_at_633_nm": 0.75, "colour_CIELAB": {"L*": 74, "a*": 10, "b*": 18, "C*": 21}, "sunlight_absorbed_by_an_opaque_piece_percent": 40, "daylight_through_a_10_nm_film_percent": 54, "width_of_hyperbolic_range_eV": 0.0, "absorption_of_a_small_sphere_in_water_um2_per_um3": {"400 to 700 nm": 29, "700 to 1350 nm": 5.9}, "mean_interband_ε2_from_800_to_2500_nm": 38}, "structure": {"cell": {"a": 4.775, "c": 10.641}, "sites": [["Sr", "2g", 0, 0.5, 0.2503], ["Pd", "1a", 0, 0, 0], ["Pd", "1b", 0.5, 0.5, 0], ["Pd", "2g", 0, 0.5, 0.6147], ["Bi", "1c", 0.5, 0.5, 0.5], ["Bi", "2g", 0, 0.5, 0.8699], ["As", "1d", 0, 0, 0.5]], "relaxed_in": "r²SCAN", "starting_structure": "a calculated one from the Alexandria database"}, "ground_state": {"method": "r²SCAN", "program": "our DFT code", "energy_above_hull_meV_per_atom": 56, "magnetic_order": "none"}, "repeats": [{"of": "a metal's optical spectrum", "report": ["Where the record gives no value, any figure that this repeat has for it isn't a value either.", "Optical spectrum by independent particles, in VASP with r²SCAN, on the structure that r²SCAN relaxed in our DFT code, without local fields or spin–orbit coupling. It takes from our DFT code what the highest bands add to ε₁. The free electrons' damping isn't calculated, but taken as 0.1 eV. VASP smears the transitions by 0.25 eV, against 0.1 in our DFT code, so more of the lowest ones' absorption can show at 0.5 eV.", "The free electrons' plasma energy is 3.84 eV (4.5 across c and 1.8 along c). The plasmon is given for light polarised across c, where the crystal conducts best. That polarisation's ε₁ first rises through zero at 2.37 eV, but with an ε₂ of 5.9 that is too damped to count as a plasmon. The lowest zero that is sharp, or has little loss, is the plasmon at 10.94 eV.", "The transitions between bands give a mean ε₂ of 81 at 0.5 eV, 35 at 1 eV, 7.9 at 2 eV, 7.7 at 3 eV and 7.1 at 5 eV. Up to 8 eV, it has a peak of 8.2 at 3.9 eV. For light polarised across c, their ε₂ is already over 1 at 0.3 eV, the lowest energy that is looked at, so no onset is given. A clear window, in which it stays under 1 just above the plasmon, is looked for only where the plasmon lies under 5 eV.", "At 633 nm (1.96 eV) the mean ε is −6.0 + 8.4i, so that −ε₁/ε₂ is 0.71, and a flat surface reflects 59%, as a mean over polarisations.", "It reflects 32% at 450 nm, 45% at 550 nm and 61% at 650 nm, with a dip to 32% at 461 nm. In daylight that is a lightness L* of 74, with a* = 9 (red is positive and green negative) and b* = 17 (yellow is positive and blue negative), for a chroma of 19.", "An opaque piece absorbs 40% of sunlight (AM1.5G), and a free film 10 nm thick, with its ε averaged over directions, would pass 51% of daylight.", "A sphere of it in water, far smaller than the wavelength, has a cross-section for absorption, in μm² for each μm³, of 28 from 400 to 700 nm and 5.8 from 700 to 1350 nm, as means over photon energy. Between 0.5 and 5 eV its most prominent peak is at 2.28 eV, where it is 36 and ε is −1.3 + 5.8i for the polarisation that absorbs most. By 5 eV it has risen further, to 63. The sphere's plasmon needs ε₁ near −3.5 and a small ε₂.", "From 800 to 2500 nm the transitions between bands give a mean ε₂ of 38. Within that range their ε₂ is 81 at 0.5 eV, 53 at 0.75 eV, 35 at 1 eV, 23 at 1.25 eV and 15 at 1.5 eV.", "From 5.87 eV to 6.88 eV, ε₁ is negative for one polarisation and positive for another, and that is the widest of several such stretches. But to count as hyperbolic it has to be larger in size than ε₂ in both, and no such range is 0.05 eV wide. Within that stretch it comes nearest at 6.67 eV, where ε is −0.80 + 5.9i across c and 0.79 + 5.8i along c.", "These values are from the mean of the spectra on several k-meshes, whose plasma energies are 3.8, 3.8 and 3.9 eV."]}], "notes_on_the_results": {"notes": ["The free electrons' plasma energy is 3.85 eV (4.5 across c and 1.8 along c). The plasmon is given for light polarised across c, where the crystal conducts best. That polarisation's ε₁ first rises through zero at 2.36 eV, but with an ε₂ of 4.8 that is too damped to count as a plasmon. With such a loss a zero counts only if its width is under a fifth of its energy, and this one's width is 0.51 eV. The lowest zero that is sharp, or has little loss, is the plasmon at 10.99 eV. By axis, the lowest plasmons are: none under 8 eV (a zero at 2.36 eV is too damped) across c and 2.65 eV (a zero at 0.10 eV is too damped) along c.", "Up to 8 eV, the mean ε₂ of the transitions between bands has local peaks of 8.2 at 3.8 eV and 6.2 at 6.8 eV. For light polarised across c, the ε₂ of the transitions between bands is already over 1 at 0.3 eV, the lowest energy that is looked at, so no onset is given. A clear window, in which it stays under 1 just above the plasmon, is looked for only where the plasmon lies under 5 eV.", "At 633 nm, depending on the polarisation, it reflects 61% across c and 58% along c, a contrast of 2 points by the unrounded values.", "Between 0.5 and 5 eV, a small sphere of it in water absorbs with its most prominent peak at 2.27 eV, where its cross-section for each volume is 40 μm² per μm³ and ε is −1.5 + 5.0i for the polarisation that absorbs most. By 5 eV that cross-section has risen further, to 61. The sphere's plasmon needs ε₁ near −3.5 and a small ε₂.", "From 4.21 eV to 5.13 eV, ε₁ is negative for one polarisation and positive for another, and that is the widest of several such stretches. But to count as hyperbolic it has to be larger in size than ε₂ in both, and no such range is 0.05 eV wide. Within that stretch it comes nearest at 4.99 eV, where ε is −0.59 + 7.0i across c and 0.70 + 7.9i along c."]}, "run_times": {"this_property": ["Our DFT code, r²SCAN single point with independent-particle optics (10 atoms, 256 k-points, 128-point k-mesh for the optics, 176 bands, k·p interpolation between the k-points): 3.6 min on 4 vCPUs (AMD EPYC)."]}}